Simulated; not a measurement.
{"formula": "La3C2Br3", "space_group": "C222_1", "property": "Bader charges", "method": {"name": "r²SCAN+rVV10, with Bader's analysis of the density", "program": "our DFT code", "known_error": "In our tests on over 100 crystals, our DFT code's and VASP's mean charges of an element differed by 0.01 e in the median, and by about 0.3 e at most, in perchlorates, where our DFT code's match a calculation with all the electrons."}, "notes": ["Sites are numbered by element in the order of the structure's list, and are given only where an element's atoms differ by 0.05 e or more.", "A Bader charge is not an oxidation state: in a salt it's usually smaller, and in an alloy it also counts how the atoms share the space.", "Our own script averages the atoms' charges, and gives any maximum of the density on a bond between two like atoms of a non-metal or metalloid to those atoms.", "Electrons between the atoms, as in an electride, count as an atom's unless the density has a maximum there."], "caution": "The crystal's structure or ground state is in some doubt; see the notes after the results.", "values": {"mean_charges_e": {"La": 1.65, "C": -1.33, "Br": -0.77}, "charges_of_unlike_sites_e": {"La1": 1.7, "La2": 1.65, "La3": 1.64, "La4": 1.65, "La5": 1.63, "La6": 1.64, "La7": 1.69, "C1": -1.32, "C2": -1.35, "C3": -1.3, "C4": -1.35}, "mean_basin_volumes_Å3": {"La": 22.6, "C": 15.4, "Br": 37.2}}, "structure": {"cell": {"a": 11.552, "b": 17.121, "c": 17.113}, "sites": [["La", "4b", 0, 0.1226, 0.25], ["La", "4b", 0, 0.3362, 0.25], ["La", "8c", 0.0115, 0.3726, 0.5034], ["La", "8c", 0.0337, 0.1426, 0.0163], ["La", "8c", 0.2177, 0.2665, 0.3954], ["La", "8c", 0.2354, 0.2553, 0.1252], ["La", "8c", 0.239, 0.4856, 0.6062], ["C", "8c", 0.007, 0.2195, 0.1504], ["C", "8c", 0.0057, 0.279, 0.0948], ["C", "8c", 0.2391, 0.4016, 0.4756], ["C", "8c", 0.2426, 0.3426, 0.5318], ["Br", "8c", 0.0032, 0.0079, 0.6168], ["Br", "8c", 0.0114, 0.243, 0.8677], ["Br", "8c", 0.0214, 0.4948, 0.1335], ["Br", "8c", 0.2321, 0.3679, 0.7592], ["Br", "8c", 0.2371, 0.117, 0.4966], ["Br", "8c", 0.2451, 0.1146, 0.7581]], "relaxed_in": "r²SCAN+rVV10", "starting_structure": "a measured one from the Crystallography Open Database"}, "ground_state": {"method": "r²SCAN+rVV10", "program": "our DFT code", "energy_above_hull_meV_per_atom": 0, "magnetic_order": "none"}, "notes_on_the_results": {"notes": ["The remaining notes are on the crystal's structure and ground state.", "The ground state's bands, in r²SCAN+rVV10, touch or overlap only slightly, and that functional can close a real gap."]}, "run_times": {"this_property": ["Our DFT code, r²SCAN+rVV10 single point with Bader charges (64 atoms, 48 k-points): 3.1 min on 16 vCPUs (AMD EPYC)."]}}